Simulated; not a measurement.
{"formula": "Ca2MgSi2O7", "space_group": "P-42_1m", "property": "the elastic constants, and the bulk, shear and Young's moduli", "method": {"name": "small strains, starting from the crystal as relaxed in revPBE", "program": "our DFT code", "run_in": "revPBE", "as_run": ["Our DFT code strained the relaxed crystal, in revPBE."], "in_general": "The cell is strained slightly along each independent direction, its atoms are relaxed, and the elastic constants are read from the stresses, in the ground state's own method and magnetic order. The moduli are Hill's means for a dense polycrystal at 0 K. They say how a perfect crystal gives at first, and nothing of when it yields or breaks. Our DFT code, VASP or ABINIT gives the forces and stresses, and our own scripts fit the constants to them. Outside our DFT code they also relax the atoms, and they correct VASP's stress for its cutoff."}, "notes": ["Our DFT code strained the relaxed crystal, in revPBE."], "caution": "Some of these results are doubtful; see the notes after them.", "structure": {"cell": {"a": 7.969, "c": 5.113}, "sites": [["Ca", "4e", 0.1727, 0.6727, 0.5009], ["Mg", "2a", 0, 0, 0], ["Si", "4e", 0.3592, 0.8592, 0.0703], ["O", "2c", 0, 0.5, 0.8147], ["O", "4e", 0.3556, 0.8556, 0.7538], ["O", "8f", 0.082, 0.1855, 0.7815]], "relaxed_in": "revPBE", "starting_structure": "a calculated one from the Materials Project"}, "values": {"bulk_modulus_in_GPa": 76, "shear_modulus_in_GPa": 27, "Young's_modulus_in_GPa": 73}, "notes_on_the_results": {"notes": ["Elastic constants in GPa (atoms relaxed under strains of about 1%, x along a and y in the plane of a and b): C₁₁ = 125, C₁₂ = 81.9, C₁₃ = 37.4, C₃₃ = 130, C₄₄ = 14.5, C₆₆ = 57.3.", "A polycrystal, by Hill's mean: bulk modulus 76.4 GPa, shear modulus 27.3 GPa, Young's modulus 73.3 GPa, Poisson's ratio 0.34. The crystal is so anisotropic that the mean is only a rough guide, since Reuss's and Voigt's bounds put the shear modulus between 22.6 and 32.1 GPa."]}, "run_times": {"this_calculation": ["Our DFT code, revPBE relaxation in a fixed cell for the elastic constants, 4 runs (24 atoms, 54 k-points): from 21 s (7 steps) to 71 s (9 steps) on 16 vCPUs, summing to 2.9 min.", "Our DFT code, revPBE relaxation in a fixed cell for the elastic constants (24 atoms, 54 k-points, 4 steps): 50 s on 4 vCPUs (Intel Xeon).", "Together these used 50 vCPU-minutes."]}}